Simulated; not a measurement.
{"formula": "K2NaPuF6", "space_group": "P2_1/c", "property": "band gap", "method": {"name": "HSE06, without phonons or spin–orbit coupling", "program": "dft", "known_error": "We have no test on such magnets, and in our tests on four magnetic dioxides of actinides HSE06 missed the measured gap by 0.3 eV on average."}, "notes": ["Spin–orbit coupling, which is left out, splits a partly filled f shell, and may change this gap markedly.", "The remaining notes are on the crystal's structure and ground state.", "A partly filled 5f shell has several states in r²SCAN, and a calculation can end in one that is up to 0.1 eV per atom above the lowest, with another gap and another ranking of the magnetic orders.", "r²SCAN puts the filled 5f levels of plutonium too high and the empty ones too low, so the real gap may be much wider than r²SCAN's, as it was by 1.5 to 2 eV in our tests of three dioxides.", "r²SCAN can choose the wrong magnetic order, or give one to a crystal that really has none."], "caution": "The crystal's structure or ground state is in some doubt; see the notes after the results.", "values": {"band_gap_eV": 3.93, "gap_type": "direct", "valence_top_at": "Γ", "conduction_bottom_at": "Γ", "least_direct_gap_eV": 3.93, "band_gap_with_spin_orbit_eV": null}, "structure": {"cell": {"a": 6.15, "b": 6.349, "c": 10.672, "beta": 124.16}, "sites": [["K", "4e", 0.2312, 0.0499, 0.7496], ["Na", "2a", 0, 0, 0], ["Pu", "2d", 0.5, 0, 0.5], ["F", "4e", 0.1549, 0.2067, 0.4449], ["F", "4e", 0.2422, 0.7127, 0.4464], ["F", "4e", 0.3487, 0.043, 0.2486]], "relaxed_in": "r²SCAN", "starting_structure": "a calculated one from the Alexandria database"}, "ground_state": {"method": "r²SCAN", "program": "dft", "energy_above_hull_meV_per_atom": 48, "band_gap_eV": 1.42, "band_gap_with_spin_orbit_eV": 1.25, "magnetic_order": "ferromagnetic", "kind_of_order_is_decided_in_this_method": false}, "notes_on_the_results": {"notes": ["Both edges belong to the majority spin.", "HSE06 with spin–orbit coupling isn't set up here for magnets. The change that the coupling makes in r²SCAN would leave a gap of 3.76 eV, but what it does to this partly filled shell there needn't hold in HSE06.", "The remaining notes are on the crystal's structure and ground state.", "The ground state's moments on plutonium are the spins alone, without the orbital moments that spin–orbit coupling brings. The real moments on plutonium, and their order, may be quite different, or they may vanish.", "The magnetic order is undecided, since the lowest states are too close to rank with confidence."]}, "run_times": {"this_property": ["HSE06 single point with band energies, 2 runs (20 atoms, 24 k-points, bands at 5 k-points, spin-polarised): 7.6 to 7.8 min each on 16 vCPUs (Intel Xeon).", "PBEsol+U single point, 2 runs (20 atoms, 8 k-points, spin-polarised): 22 to 40 s each on 4 vCPUs (Intel Xeon).", "PBEsol+U search for the lowest filling of the orbitals (20 atoms, 8 k-points, spin-polarised, light settings): 1.7 min on 4 vCPUs (Intel Xeon).", "Together these used 4.3 vCPU-hours."]}}